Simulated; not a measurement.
{"material": "amorphous InGaZnO₄", "defect": "Co in place of Ga", "method": "These results are calculated by density functional theory, in the hybrid HSE06 unless a key names another functional. The film is modelled by 6 periodic cells, with no surface, which were chosen from 8 for a low energy and a wide gap. First the learned potential PET-MAD-S 1.6 quenched them from the melt at about 60 K/ps, with springs to keep hot anions from pairing. r²SCAN then aged each by keeping whichever of over 100 local disturbances lowered it, and r²SCAN+rVV10 relaxed it to zero stress. Plain r²SCAN then relaxed its atoms once more. Each site is a random Ga atom of a cell. The film only relaxes about the defect, and isn't melted or annealed with it, so an impurity that was there during growth may be bonded otherwise. Our plane-wave PAW DFT code relaxed each charge at fixed volume and spin, first in r²SCAN (500 eV) from distorted starts and from the neighbouring charges' structures, and then in HSE06 (450 eV) from the best of those, at the k-point (¼, ¼, ¼), with Γ too for the band edges. Spin–orbit coupling and zero-point motion are left out. Charged cells have Kumagai and Oba's correction, and vertical levels that of Gake et al., both in our own code, with the film's dielectric constants from perturbation theory in r²SCAN, at Γ in one to three of its cells.", "known_error": "In our tests, mostly on vacancies, H and main-group guests in oxides and nitrides, a site's thermodynamic level in HSE06 moved by 0.05 eV in VASP at the same structures (root mean square), by 0.2 in a cell four times as large, and by 0.2 with 60% more starts, which moved a mean of six sites by 0.1. Most hardly moved, and a few by 1 eV or more. Those starts moved HSE06's vertical levels by 0.4 eV, and formation energies in both HSE06 and r²SCAN by 0.2, apart from two sites in Si₃N₄. Where we compared them, HSE06's gaps of such cells lay from about 1.5 eV under measured ones (SiO₂ and AlN) to about 1 over (Nb₂O₅), so whether a level near an edge is in a real film's gap isn't settled.", "check_against_measurements": "In HSE06, eleven vertical levels in amorphous oxides were 0.9 eV from measured absorption, photoemission and detrapping energies (root mean square), which misses our bar of 0.6, though an absorption also has the attraction that these leave out. The error in a change was 1.2 eV, against 2.1 for predicting none. HSE06's thermodynamic levels in two silicate glasses failed against redox potentials in melts: under 80% of pairs were in order, and changes were worse than predicting none. A melt compensates each charge and these cells don't, and the errors follow the defect's charge, by about 1 eV for each unit.", "definitions": "A level is the Fermi level at which two relaxed charges are equal in energy, whatever barrier lies between them. A vertical level keeps the atoms of its first charge, and has no attraction between electron and hole. Each method's edges are its own highest filled and lowest empty levels of the same cell with nothing added. They can be tail states, and they and the film's own traps can lie on the miscoordinated atoms that a fast quench leaves. U is the level at which a charge gains an electron less that at which it loses one. It is given only at sites where every carrier is on or beside the defect, and the spin on the Co changes in both steps with no bond between anions made or broken, so its mean needn't be the difference of the mean levels. A carrier counts as spread if under about half of it lies in a sphere of 15 atoms' volume. So small a cell can't hold a shallow, hydrogen-like state. A state with no unpaired electron is spin-restricted. Each method has its own state of each charge, which is the lowest that it found, except that one with a spread carrier has to be 0.7 eV lower to count, and one with a carrier trapped elsewhere 0.5 eV. Charges that weren't tried can be lower, as the film itself can trap further carriers. A bond is any contact within 0.45 Å of the covalent radii's sum that no third atom bridges at over 80°. Formation energies have the Fermi level at the method's own valence edge, and exchange atoms with fcc Co and α-Ga. They leave out what the glass itself gained, where undoing the defect shows a gain. If the Co held all the change, its formal valence would be the charge plus 3. An atom's spin or share is that in its Voronoi cell.", "charges_tried": ["+1", "0", "−1", "−2"], "site": "6 of 6", "place_angstrom": [10.78, 1.68, 2.45], "bonds_of_the_Ga_that_was_there_in_r2scan": "O at 1.89, O at 1.91, O at 1.92, O at 2.02, O at 2.05, O at 2.32 Å", "the_host_cells_atoms_by_number_of_bonds_in_r2scan": {"Ga": {"4": 10, "5": 4, "6": 1}, "In": {"5": 8, "6": 7}, "O": {"3": 29, "4": 31}, "Zn": {"3": 1, "4": 10, "5": 4}}, "structure_before_relaxing_made_from_the_r2scan_host": {"lattice_angstrom": [[10.852, 0.009, 0.116], [0.005, 11.096, 0.023], [0.115, 0.02, 10.898]], "positions_angstrom": {"Ga1": [1.98, 8.16, 0.97], "Ga2": [5.51, 4.21, 3.62], "Ga3": [3.16, 4.22, 8.77], "Ga4": [2.85, 0.72, 4.8], "Ga5": [7.01, 8.14, 6.9], "Ga6": [9.15, 3.21, 10.74], "Ga7": [-0.01, 5.17, 2.72], "Ga8": [3.76, 7.09, 9.47], "Ga9": [5.55, 5.18, 7.57], "Ga10": [4.86, 7.73, 2.02], "Ga11": [4.9, 6.99, 5.09], "Ga12": [1.64, 10.48, 9.37], "Ga13": [3.97, 1.52, 7.95], "Ga14": [0.06, 2.41, 5.04], "In15": [0.74, 5.44, 10.12], "In16": [9.33, 0.13, 10.84], "In17": [3.83, 9.48, 6.91], "In18": [6.89, 8.58, 10.39], "In19": [1.81, 6.89, 6.87], "In20": [9.7, 8.4, 8.48], "In21": [9.42, 7.43, 0.89], "In22": [0.25, 2.29, 8.01], "In23": [10.63, 9.72, 3.07], "In24": [7.03, 9.74, 2.78], "In25": [8.84, 0.07, 5.67], "In26": [7.78, 1.88, 2.81], "In27": [2.65, 11.22, 1.82], "In28": [6.36, 1.34, 10.68], "In29": [6.59, 5.05, 0.94], "O30": [7.24, 0.03, 4.24], "O31": [2.4, 2.44, 8.46], "O32": [6.36, 2.83, 1.26], "O33": [9.89, 6.07, 4.13], "O34": [5.69, 9.21, 1.35], "O35": [6.45, 10.56, 9.72], "O36": [4.61, 5.48, 9.2], "O37": [4.25, 0.77, 0.54], "O38": [7.52, 0.29, 1.38], "O39": [4.84, 8.38, 10.06], "O40": [3.23, 7.75, 5.34], "O41": [2.32, 6.85, 10.66], "O42": [8.4, 1.73, 9.76], "O43": [2.53, 4.11, 10.57], "O44": [-0.14, 0.96, 6.41], "O45": [4.26, 1.05, 6.19], "O46": [8.71, 8.5, 2.8], "O47": [10.74, 3.49, 9.83], "O48": [7.59, 7.55, 8.59], "O49": [2.96, 8.03, 8.11], "O50": [9.97, 6.67, 9.68], "O51": [7.92, 4.44, 10.33], "O52": [2.38, 10.36, 5.8], "O53": [7.41, 1.24, 6.77], "O54": [4.79, 6.08, 1.21], "O55": [9.07, 9.21, 10.45], "O56": [1.63, 5.49, 5.31], "O57": [1.62, 2.02, 1.53], "O58": [10.26, 9.62, 5.09], "O59": [10.41, 0.04, 1.59], "O60": [4.02, 0.57, 3.37], "O61": [1.85, 5.41, 2.53], "O62": [0.33, 8.14, 1.71], "O63": [2.05, 2.44, 4.96], "O64": [2.31, 9.88, 11.06], "O65": [9.35, 2.55, 1.52], "O66": [4.03, 3.65, 2.54], "O67": [5.84, 9.59, 6.77], "O68": [3.09, 8.12, 2.42], "O69": [3.36, 10.88, 8.65], "O70": [6.24, 2.58, 4.07], "O71": [5.53, 6.85, 6.8], "O72": [7.85, 7.39, 5.49], "O73": [10.42, 3.55, 6.54], "O74": [10.58, 7.14, 6.85], "O75": [5.79, 7.75, 3.66], "O76": [4.19, 3.95, 7.16], "O77": [1.3, 11.23, 3.43], "O78": [8.48, 9.68, 7.24], "O79": [10.24, 5.44, 1.14], "O80": [9.61, 1.44, 4.08], "O81": [7.25, 4.56, 7.67], "O82": [7.41, 6.98, 0.69], "O83": [0.5, 0.83, 9.68], "O84": [4.46, 5.23, 4.71], "O85": [0.61, 9.52, 8.22], "O86": [7.01, 5.08, 3.0], "O87": [1.76, 5.32, 8.25], "O88": [5.48, 2.07, 8.86], "O89": [0.21, 3.41, 3.37], "Zn90": [6.93, 10.81, 7.91], "Zn91": [4.45, 10.25, 10.31], "Zn92": [3.23, 5.01, 1.14], "Zn93": [7.74, 6.73, 3.68], "Zn94": [10.51, 5.32, 5.87], "Zn95": [1.59, 2.38, 10.54], "Zn96": [7.19, 2.69, 8.01], "Zn97": [9.67, 7.8, 5.23], "Zn98": [2.2, 3.36, 3.05], "Zn99": [2.99, 4.13, 5.66], "Zn100": [5.96, 1.13, 5.34], "Zn101": [0.63, 10.22, 6.4], "Zn102": [4.82, 1.91, 2.2], "Zn103": [8.26, 5.74, 8.96], "Zn104": [2.43, 6.71, 3.83], "Co105": [10.78, 1.68, 2.45]}}, "gap_in_hse06_ev": 2.77, "gap_in_r2scan_ev": 1.54, "levels": [{"charges": "+1/0", "above_valence_edge_in_hse06_ev": 1.0, "below_conduction_edge_in_hse06_ev": 1.77, "above_valence_edge_in_r2scan_ev": 0.55}, {"charges": "0/−1", "above_valence_edge_in_hse06_ev": 2.16, "below_conduction_edge_in_hse06_ev": 0.61, "above_valence_edge_in_r2scan_ev": 1.93}, {"charges": "−1/−2", "above_valence_edge_in_hse06_ev": null, "below_conduction_edge_in_hse06_ev": null, "notes_on_hse06": ["Here there is no value, as a carrier is spread over the cell at charge −2."]}], "vertical_levels": [{"from_charge": "+1", "to_charge": "0", "above_valence_edge_in_hse06_ev": 1.76, "below_conduction_edge_in_hse06_ev": 1.01}, {"from_charge": "0", "to_charge": "+1", "above_valence_edge_in_hse06_ev": 0.26, "below_conduction_edge_in_hse06_ev": 2.5}, {"from_charge": "−1", "to_charge": "0", "above_valence_edge_in_hse06_ev": 1.11, "below_conduction_edge_in_hse06_ev": 1.66}], "u_by_charge_in_hse06_ev": {"0": 1.16}, "states_in_hse06": [{"charge": "+1", "unpaired_electrons": 1, "carriers": "on or beside the defect", "lowest_of_the_charges_tried_at_fermi_levels": "below 1.00 eV", "formation_energy_in_r2scan_ev": 1.5, "correction_included_in_hse06_ev": 0.14, "bonds_of_the_added_Co": "O at 1.78, O at 1.83, O at 1.90, O at 1.91, O at 1.92, O at 1.95 Å", "atoms_with_most_spin": [{"atom": "Co105", "spin": 1.05}], "other_minima": [{"uncorrected_energy_over_this_in_hse06_ev": 0.14, "unpaired_electrons": 5, "carriers": "some trapped elsewhere in the film"}, {"uncorrected_energy_over_this_in_hse06_ev": 0.32, "unpaired_electrons": 3}], "unpaired_electrons_tried_in_either_method": [1, 3, 5], "starts": {"HSE06": 3, "r²SCAN": 18}, "largest_force_ev_per_angstrom": 0.021, "relaxed_positions_of_atoms_that_moved_over_0.15_angstrom": {"Ga4": [3.04, 0.86, 4.93], "O57": [1.48, 1.99, 1.47], "O77": [1.05, 11.44, 3.3], "Zn100": [6.08, 1.2, 5.39]}}, {"charge": "0", "unpaired_electrons": 0, "carriers": "on or beside the defect", "lowest_of_the_charges_tried_at_fermi_levels": "above 1.00 eV and below 2.16 eV", "formation_energy_in_r2scan_ev": 2.05, "bonds_of_the_added_Co": "O at 1.85, O at 1.88, O at 1.93, O at 1.95, O at 1.96, O at 1.98 Å", "other_minima": [{"uncorrected_energy_over_this_in_hse06_ev": 0.09, "unpaired_electrons": 4}, {"uncorrected_energy_over_this_in_hse06_ev": 0.2, "unpaired_electrons": 2}], "unpaired_electrons_tried_in_either_method": [0, 2, 4], "starts": {"HSE06": 3, "r²SCAN": 15}, "largest_force_ev_per_angstrom": 0.02, "relaxed_positions_of_atoms_that_moved_over_0.15_angstrom": {"O77": [1.14, 11.48, 3.4]}}, {"charge": "−1", "unpaired_electrons": 3, "carriers": "on or beside the defect", "lowest_of_the_charges_tried_at_fermi_levels": "above 2.16 eV", "formation_energy_in_r2scan_ev": 3.98, "correction_included_in_hse06_ev": 0.13, "bonds_of_the_added_Co": "O at 1.95, O at 2.00, O at 2.03, O at 2.14, O at 2.15 Å", "atoms_with_most_spin": [{"atom": "Co105", "spin": 2.7}], "other_minima": [{"uncorrected_energy_over_this_in_hse06_ev": 0.69, "unpaired_electrons": 1}], "unpaired_electrons_tried_in_either_method": [1, 3], "starts": {"HSE06": 2, "r²SCAN": 13}, "largest_force_ev_per_angstrom": 0.018}, {"charge": "−2", "unpaired_electrons": 4, "carriers": "some spread over the cell", "bonds_of_the_added_Co": "O at 1.95, O at 2.01, O at 2.03, O at 2.14, O at 2.15 Å", "atoms_with_most_spin": [{"atom": "Co105", "spin": 2.7}], "other_minima": [{"uncorrected_energy_over_this_in_hse06_ev": 0.01, "unpaired_electrons": 2}, {"uncorrected_energy_over_this_in_hse06_ev": 1.31, "unpaired_electrons": 0}], "unpaired_electrons_tried_in_either_method": [0, 2, 4], "starts": {"HSE06": 6, "r²SCAN": 14}, "largest_force_ev_per_angstrom": 0.022}]}